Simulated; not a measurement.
{"formula": "Cs2RbSb2Br9", "space_group": "P-3m1", "property": "relaxed structure and formation energy", "method": {"name": "r²SCAN+rVV10", "program": "dft"}, "notes": ["A learned potential took the relaxation's first steps, and DFT finished it. No distortion of lower symmetry was looked for, except any that an order of spins or orbitals brings, so the crystal may be unstable against one.", "The values with spin–orbit coupling rest on a further run, with no atom moved. All the others leave it out.", "The hull is built from a list of measured and predicted phases of these elements, in the same method. Most of those were relaxed by a learned potential and then loosely by DFT, which in a few left the potential's cell as it was.", "A label such as Br1 counts that element's sites, in the structure's order.", "The formation energy is relative to bcc Cs, bcc Rb, rhombohedral Sb and solid Br₂.", "Our list of phases has no other structure of this formula, so none was compared.", "The gap of a halide in r²SCAN+rVV10 is typically 25 to 35% too narrow, by our tests.", "With spin–orbit coupling a gap in r²SCAN+rVV10 is usually too narrow, so it needn't be nearer the real one than the gap without."], "structure": {"cell": {"a": 7.789, "c": 9.672}, "sites": [["Cs", "2d", "1/3", "2/3", 0.3314], ["Rb", "1a", 0, 0, 0], ["Sb", "2d", "1/3", "2/3", 0.8089], ["Br", "3e", 0.5, 0, 0], ["Br", "6i", 0.1662, 0.8338, 0.6616]], "relaxed_in": "r²SCAN+rVV10", "before_relaxation": {"source": "a calculated one, made by putting other elements into a structure from the Materials Project or the Crystallography Open Database and relaxing it with the learned potential PET-OMat", "space_group": "P-3m1", "cell": {"a": 8.117, "c": 10.011}, "sites": [["Cs", "2d", "1/3", "2/3", 0.3306], ["Rb", "1a", 0, 0, 0], ["Sb", "2d", "1/3", "2/3", 0.8178], ["Br", "3e", 0.5, 0, 0], ["Br", "6i", 0.1729, 0.8271, 0.6708]]}}, "values": {"formation_energy_eV_per_atom": -1.323, "energy_above_hull_meV_per_atom": 6, "cohesive_energy_eV_per_atom": 2.85, "band_gap_eV": 2.01, "gap_is_direct": true, "least_direct_gap_eV": 2.01, "density_g_per_cm3": 4.29, "volume_Å3_per_atom": 36.3, "magnetic_order": "none", "formation_energy_with_spin_orbit_eV_per_atom": -1.316, "band_gap_with_spin_orbit_eV": 1.91, "least_direct_gap_with_spin_orbit_eV": 1.91, "dimensions_of_bonding": 3, "is_polar": false, "nearest_neighbours_Å": {"Sb–Br": 2.67, "Rb–Br": 3.89, "Cs–Br": 3.9}, "neighbours": {"Cs": "12 Br (6 at 3.90, 3 at 3.91 and 3 at 3.92 Å) [CsBr₁₂ cuboctahedron]", "Rb": "12 Br (6 at 3.89 and 6 at 3.97 Å) [RbBr₁₂ cuboctahedron]", "Sb": "6 Br (3 at 2.67 and 3 at 2.91 Å) [SbBr₆ octahedron, angles 84 to 94°]", "Br1": "2 Sb at 2.91 Å (180° apart), 2 Rb at 3.89 Å and 2 Cs at 3.92 Å", "Br2": "1 Sb at 2.67 Å, 3 Cs (2 at 3.90 and 1 at 3.91 Å) and 1 Rb at 3.97 Å"}, "lowest_mixture_of_other_formulas": [{"formula": "Cs3Sb2Br9", "space_group": "P-3m1", "share_of_atoms": 0.667, "formation_energy_eV_per_atom": -1.349, "structure_is_from": "the Materials Project"}, {"formula": "Rb3Sb2Br9", "space_group": "P2_1/c", "share_of_atoms": 0.333, "formation_energy_eV_per_atom": -1.288, "structure_is_from": "the Materials Project"}], "energy_above_that_mixture_meV_per_atom": 6}, "notes_on_the_results": {"notes": ["Through its 6 Br, Sb shares corners with 3 Sb (Sb–Br–Sb 180°). That count leaves out Cs and Rb.", "No moments survive from a start with parallel spins.", "The band gap is direct, at Γ. The valence bands are as high at a point near k = (0.1, 0.03, 0), to within 0.01 eV. Here k is in the reciprocal axes of the conventional cell."], "on_the_method": {"known_error": "On compounds with a large volume per atom in our tests, it missed measured formation enthalpies by 0.06 eV per atom and volumes by 1.7% on average. Its competing phases and elements may have used any of our builds. Put on one zero, their energies agreed within 0.13 meV per atom in nine of ten, but about one magnetic run in fifty ended in another state."}}, "run_times": {"relaxation_and_ground_state": ["The learned potential PET-MAD, first guess at the structure, which DFT may not use (14 atoms): 13 s on 4 vCPUs (Intel Xeon).", "r²SCAN+rVV10 single point, 2 runs (14 atoms, 18 k-points): 14 s and 16 s (spin-polarised) on 4 vCPUs (Intel Xeon).", "r²SCAN+rVV10 relaxation (14 atoms, 18 k-points, 8 steps): 30 s on 4 vCPUs (Intel Xeon).", "r²SCAN+rVV10 relaxation (14 atoms, 100 k-points, 2 steps): 8 s on 16 vCPUs (Intel Xeon).", "r²SCAN+rVV10 single point with band energies, 2 runs (14 atoms, 18 k-points): 6 s (bands at 44 k-points) and 6 s (bands at 33 k-points) on 16 vCPUs (AMD EPYC).", "r²SCAN+rVV10 single point with band energies (14 atoms, 18 k-points, bands at 15 k-points): 19 s on 4 vCPUs (Intel Xeon).", "r²SCAN+rVV10+SOC single point with band energies, 2 runs (14 atoms, 18 k-points): 14 s (with a search for the band edges over many further k-points) and 22 s (bands at 10 k-points) on 16 vCPUs.", "Together these used 21 vCPU-minutes."]}}